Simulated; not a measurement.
{"formula": "KNaB2Cl8", "space_group": "R-3", "property": "refractive index and optical absorption", "method": {"name": "r²SCAN+rVV10 by independent particles, moved to HSE06's gap, without excitons, local fields, phonons or spin–orbit coupling", "program": "dft", "known_error": "In our tests on 54 crystals with direct gaps over 1.2 eV, it missed the refractive index measured below the gap by 3% on average, while Abbe numbers were about a quarter too high, and absorption near the edge was often only half the measured."}, "notes": ["The onsets rest on HSE06's gap, which is too narrow in such halides, and leave out excitons, which lower a real edge and so take back part of that error. In our tests on five, that gap lay from 1.5 eV under the measured edge of absorption to 0.3 above it.", "The remaining notes are on the crystal's structure and ground state.", "The gap of a halide in r²SCAN+rVV10 is typically 25 to 35% too narrow, by our tests."], "structure": {"cell": {"a": 6.015, "c": 26.213}, "sites": [["K", "3a", 0, 0, 0], ["Na", "3b", 0, 0, 0.5], ["B", "6c", 0, 0, 0.2542], ["Cl", "6c", 0, 0, 0.3247], ["Cl", "18f", 0.0284, 0.3059, 0.7691]], "relaxed_in": "r²SCAN+rVV10", "starting_structure": "a calculated one from the Alexandria database"}, "values": {"refractive_index_at_long_wavelengths": 1.69, "electronic_permittivity": 2.84, "refractive_index_at_589_nm": 1.7, "refractive_index_at_589_nm_by_polarisation": {"across c": 1.71, "along c": 1.7}, "birefringence_at_long_wavelengths": 0.006, "birefringence_at_589_nm": 0.006, "abbe_number": 53, "onset_of_direct_absorption_at_1_per_μm_eV": 7.6, "onset_above_band_gap_eV": 0.1, "onset_of_direct_absorption_at_10_per_μm_eV": 7.85, "direct_absorption_at_589_nm_per_μm": 0, "efficiency_of_an_ideal_solar_cell_0.5_μm_thick_by_direct_absorption_percent": 0.0}, "ground_state": {"method": "r²SCAN+rVV10", "program": "dft", "energy_above_hull_meV_per_atom": 0, "magnetic_order": "none"}, "notes_on_the_results": {"notes": ["Every transition is moved up by 0.78 eV, which makes the least direct gap 7.49 eV, as in HSE06. That is also its band gap.", "The transition across r²SCAN+rVV10's least direct gap, at Γ, is weak: its Kane energy 2|p|²/m is 0.80 eV, as a mean over polarisations (1.2 across c and 0.00 along c). That is summed over the 2 transitions within about 0.03 eV of the lowest. The first transition at that point whose mean Kane energy is 1 eV or more lies 0.33 eV higher.", "The polarisations' onsets lie close together: their spread, from where one reaches 1 per μm to where all do, is 0.02 eV.", "Up to 14 eV, the mean ε₂, smoothed by 0.1 eV, has peaks of 4.3 at 9.9 eV and 6.3 at 11.7 eV."]}, "run_times": {"this_property": ["HSE06 single point with band energies (12 atoms, 25 k-points, bands at 6 k-points): 27 s on 16 vCPUs (Intel Xeon).", "r²SCAN+rVV10 single point with independent-particle optics (12 atoms, 81 k-points, 100 bands, k·p interpolation between the k-points): 50 s on 4 vCPUs (Intel Xeon).", "r²SCAN+rVV10 single point with independent-particle optics (12 atoms, 81 k-points, 1 k-point for the optics, 37 empty bands): 28 s on 4 vCPUs (Intel Xeon).", "Together these used 12 vCPU-minutes."]}}